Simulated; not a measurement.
{"formula": "BaMg2(PO4)2", "space_group": "P-3", "property": "point defect", "of": {"defect": "O vacancy", "site_is_one_of": [["O", "2d", "1/3", "2/3", 0.5435], ["O", "6g", 0.0337, 0.438, 0.7984]]}, "method": {"name": "r²SCAN supercell at one k-point, searched from several starting structures in PBEsol, corrected for its size, and set against HSE06's band edges", "program": "VASP 6.6.1, with our DFT code for the band edges and the permittivity, and pydefect 0.10.1 for the correction", "known_error": "Seven anion vacancies' levels were 0.6 eV from measured ones on average; formation energies were 0.5 eV off for Schottky and Frenkel pairs, nearly all in halides, and a like calculation of neutral oxygen vacancies was 0.8 eV off."}, "notes": ["Charges from +2 to 0 were calculated, in a supercell of 52 atoms whose images lie 9.7 Å apart. There, at one mean-value k-point, away from Γ, VASP relaxed five defect structures with PBEsol, and then, with r²SCAN, the best at each charge that the defect held. A relaxation stops, often at its first step in the second functional, once it is predicted to gain under 4 meV more in the first or 8 meV in the second, and that gain is counted. One that runs out of steps may have up to 50 meV left. The size correction (after Kumagai and Oba) uses a static permittivity of 5.5 to 9.2 by axis.", "The remaining notes are on the crystal's structure and ground state.", "The gap in r²SCAN is typically 20 to 30% too narrow, by our tests."], "caution": "Some of these results are doubtful; see the notes after them.", "structure": {"cell": {"a": 5.338, "c": 8.069}, "sites": [["Ba", "1a", 0, 0, 0], ["Mg", "2d", "1/3", "2/3", 0.3099], ["P", "2d", "1/3", "2/3", 0.7309], ["O", "2d", "1/3", "2/3", 0.5435], ["O", "6g", 0.0337, 0.438, 0.7984]], "relaxed_in": "r²SCAN", "starting_structure": "a calculated one, made by putting other elements into a structure from the Materials Project or the Crystallography Open Database and relaxing it with the learned potential PET-OMat"}, "values": {"stable_charges": null, "transition_levels": null, "formation_energy_with_fermi_level_at_valence_band_top_eV": null, "formation_energy_with_fermi_level_in_mid_gap_eV": null}, "ground_state": {"method": "r²SCAN", "program": "our DFT code", "energy_above_hull_meV_per_atom": 26, "magnetic_order": "none"}, "notes_on_the_results": {"notes": ["The band edges are HSE06's, by our DFT code, 6.6 eV apart. Aligned by the mean electrostatic potential, HSE06's valence-band top lies 0.84 eV below r²SCAN's, and its conduction-band bottom 0.31 eV above r²SCAN's, whose gap is 5.48 eV with the supercell's settings. Unless it is said below, a deep level stays put while those edges move, so its depth changes by that edge's shift.", "The defect's levels aren't settled, since at a charge of +2 the whole cell rearranged. Started from the same rearrangement, the perfect supercell gains nothing that matters in PBEsol, so the rearrangement is the defect's own, and reaches too far for this cell.", "The study goes on without counting those runs of the defect, so none of the numbers below is settled. That leaves no calculated state at a charge of +2, though one there may be stable. It may lie far lower, so any formation energy below may be far too high, and any charge beyond those that were calculated is a guess. As the Fermi level rises through the gap, the defect's charge goes from +1 to 0. (+1/0) lies 2.75 eV above the valence-band top and 3.89 eV below the conduction-band bottom.", "At a charge of +1, with one unpaired electron and 93% of the atoms' spin on one P and three O, its nearest P (at first 1.51 Å away) moves by under 0.05 Å on average. At a charge of 0, its nearest P (at first 1.51 Å away) moves about 0.4 Å inwards.", "Formation energy, not settled: 1.09 eV with the Fermi level in mid-gap (−1.66 eV at the valence-band top and 1.09 eV at the conduction-band bottom), under the conditions of growth that favour the defect most, with a chemical potential, counted from the element at 0 K, of −3.84 eV for O, in equilibrium with solid Mg₃(PO₄)₂ from the Materials Project, solid Ba₂Mg(PO₄)₂ from the Materials Project, solid BaP₁₀ from the Materials Project and solid MgO from the Materials Project. Under the conditions that favour it least, it costs 2.74 eV more. Where the energy is below zero, the defect would form until it had moved the Fermi level. These energies put the crystal 14 meV per atom above its competing phases of other formulas, which is within the functional's error, so it is taken as level with them, which narrows the chemical potentials' range or fixes them.", "At a charge of +1 the defect can capture an electron from the conduction-band bottom, which frees 3.89 eV. Its luminescence isn't settled, since its levels aren't, so these numbers are only for information. The atoms then move, by 12.2 amu^½ Å in mass-weighted distance, and give 2.18 eV to phonons, so the emission peaks at 1.71 eV. Of that relaxation, 0.63 eV is the correction for the cell's size, mostly for the ions' polarisation beyond it. The motion and its forces are only those within the cell. By the forces that set off that motion, the phonons' mean energy is 67 meV, and so the Huang–Rhys factor is 33. That makes the band 0.90 eV wide at half its height in the cold, and 0.97 eV at 300 K. The two states' parabolas cross 0.33 eV up, which is the classical barrier to capture without light. Any error in HSE06's gap passes into these energies.", "At a charge of +2 at least one starting structure didn't settle, or rearranged the whole cell, and is left out. It didn't settle on every site, so a lower one may have been missed. No run was made at a negative charge, since the search stops where PBEsol shows no level of the defect's own for more electrons, so such a state isn't ruled out.", "These further numbers aren't settled. A state at a charge of +2 isn't counted, since the whole cell rearranged. If it is counted, then by r²SCAN's own states, at +2, +1 and 0, (+2/+1) lies 1.90 eV above the valence-band top.", "The remaining notes are on the crystal's structure and ground state.", "The crystal lies 26 meV per atom above another structure of this formula, one from OQMD in space group R-3."]}, "run_times": {"this_property": ["Our DFT code, r²SCAN single point (13 atoms, 48 k-points): 6 s on 4 vCPUs (Intel Xeon).", "Our DFT code, HSE06 single point with band energies (13 atoms, 24 k-points, bands at 2 k-points): 26 s on 16 vCPUs (AMD EPYC).", "Our DFT code, r²SCAN single point with band energies (13 atoms, 144 k-points, bands at 4 k-points): 10 s on 4 vCPUs (Intel Xeon).", "Our DFT code, r²SCAN DFPT Γ-point phonons, permittivity and Born charges with their ground state (13 atoms, 48 k-points, further k-points of its own for the field's response): 20 s on 16 vCPUs (AMD EPYC).", "pydefect, finite-size charge corrections, 7 runs: 2 to 4 s each on 4 vCPUs (AMD EPYC), summing to 20 s.", "Its runs, timed or not, include those on the perfect crystal, and any on an element, but not those behind its hull of competing phases."]}}